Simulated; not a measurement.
{"formula": "Cs2La2HfS6", "space_group": "C2/m", "property": "band gap", "method": {"name": "HSE06, without phonons or spin–orbit coupling, but for the values that name the coupling", "program": "dft", "known_error": "In our tests on 150 semiconductors to which it gave 1 to 4 eV, HSE06 missed the measured gap by 0.3 eV on average, and was up to about 1 eV too narrow in ionic ones."}, "notes": ["The change that spin–orbit coupling makes to the gap is from HSE06 made self-consistent with it.", "Coordinates of k are in the reciprocal axes of the conventional cell."], "values": {"band_gap_eV": 3.21, "gap_type": "indirect", "valence_top_at": "Γ", "conduction_bottom_at": "zone-boundary point k = (0, 1, 0)", "least_direct_gap_eV": 3.26, "least_direct_gap_at": "zone-boundary point k = (0, 1, 0)", "band_gap_with_spin_orbit_eV": 3.16, "least_direct_gap_with_spin_orbit_eV": 3.26}, "structure": {"cell": {"a": 7.138, "b": 12.196, "c": 8.476, "beta": 106.74}, "sites": [["Cs", "4g", 0, 0.172, 0], ["La", "4h", 0, 0.334, 0.5], ["Hf", "2c", 0, 0, 0.5], ["S", "4i", 0.2361, 0, 0.3207], ["S", "8j", 0.2127, 0.151, 0.6798]], "relaxed_in": "r²SCAN+rVV10", "starting_structure": "a calculated one from the Alexandria database"}, "ground_state": {"method": "r²SCAN+rVV10", "program": "dft", "energy_above_hull_meV_per_atom": 48, "band_gap_eV": 2.64, "band_gap_with_spin_orbit_eV": 2.59, "magnetic_order": "none"}, "run_times": {"this_property": ["HSE06 single point with band energies (11 atoms, 30 k-points, bands at 5 k-points): 11 s on 16 vCPUs (AMD EPYC).", "HSE06 single point (11 atoms, 12 k-points): 9 s on 16 vCPUs (Intel Xeon).", "HSE06+SOC single point (11 atoms, 12 k-points): 1.8 min on 16 vCPUs (Intel Xeon).", "Together these used 34 vCPU-minutes."]}}